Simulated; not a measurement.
{"formula": "Mg2IrCu", "space_group": "P4/mmm", "property": "Bader charges", "method": {"name": "r²SCAN, with Bader's analysis of the density", "program": "our DFT code", "known_error": "In our tests on over 100 crystals, our DFT code's and VASP's mean charges of an element differed by 0.01 e in the median, and by about 0.3 e at most, in perchlorates, where our DFT code's match a calculation with all the electrons."}, "notes": ["A Bader charge is not an oxidation state: in a salt it's usually smaller, and in an alloy it also counts how the atoms share the space.", "Our own script averages the atoms' charges, and gives any maximum of the density on a bond between two like atoms of a non-metal or metalloid to those atoms.", "Electrons between the atoms, as in an electride, count as an atom's unless the density has a maximum there.", "The values leave out spin–orbit coupling."], "values": {"mean_charges_e": {"Mg": 1.59, "Ir": -2.3, "Cu": -0.89}, "mean_basin_volumes_Å3": {"Mg": 5.2, "Ir": 29.3, "Cu": 19.5}}, "structure": {"cell": {"a": 4.342, "c": 3.143}, "sites": [["Mg", "2e", 0, 0.5, 0.5], ["Ir", "1a", 0, 0, 0], ["Cu", "1c", 0.5, 0.5, 0]], "relaxed_in": "r²SCAN", "starting_structure": "a calculated one from the Alexandria database"}, "ground_state": {"method": "r²SCAN", "program": "our DFT code", "energy_above_hull_meV_per_atom": 32, "magnetic_order": "none"}, "run_times": {"this_property": ["Our DFT code, r²SCAN single point with Bader charges (4 atoms, 3,388 k-points): 10 s on 4 vCPUs (AMD EPYC)."]}}